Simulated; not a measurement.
{"formula": "NiSc7I12", "space_group": "R-3", "property": "band gap", "method": {"name": "HSE06, without phonons or spin–orbit coupling, but for the values that name the coupling", "program": "dft", "known_error": "We have no test on such magnets, and in our tests on 44 magnetic insulators of 3d metals HSE06 missed the measured gap by 0.7 eV on average."}, "notes": ["Whether the gap is direct is judged in the zone of the magnetic cell, which is twice as large as the crystal's primitive cell and folds its bands.", "That is with the moments along c, and is only an estimate, since a magnet's band edges may be other states in the two methods.", "The remaining notes are on the crystal's structure and ground state.", "r²SCAN+rVV10 can choose the wrong magnetic order, or give one to a crystal that really has none."], "caution": "The crystal's structure or ground state is in some doubt; see the notes after the results.", "structure": {"cell": {"a": 14.834, "c": 10.084}, "sites": [["Ni", "3a", 0, 0, 0], ["Sc", "3b", 0, 0, 0.5], ["Sc", "18f", 0.0432, 0.1525, 0.8606], ["I", "18f", 0.0225, 0.5865, 0.6621], ["I", "18f", 0.0527, 0.1822, 0.3344]], "relaxed_in": "r²SCAN+rVV10", "starting_structure": "a calculated one from the Materials Cloud three-dimensional crystals database, as copied in the data set Massive Atomic Diversity"}, "values": {"band_gap_eV": 0.93, "gap_type": "indirect, but nearly direct", "least_direct_gap_eV": 0.96, "band_gap_with_spin_orbit_eV": 0.93, "sizes_of_the_largest_moments_within_atomic_spheres_μB": {"Sc": 0.61}}, "ground_state": {"method": "r²SCAN+rVV10", "program": "dft", "energy_above_hull_meV_per_atom": 0, "band_gap_eV": 0.28, "band_gap_with_spin_orbit_eV": 0.28, "magnetic_order": "antiferromagnetic", "kind_of_order_is_decided_in_this_method": false}, "notes_on_the_results": {"notes": ["Spin–orbit coupling doesn't change the gap in r²SCAN+rVV10 on this structure, and so is taken not to change HSE06's.", "The coupling changes the ground state's gap by at most a third, and on average narrows its direct gaps by under a third of the least one, so the bands are taken not to be inverted by it.", "The remaining notes are on the crystal's structure and ground state.", "The magnetic order is undecided, since the lowest states are too close to rank with confidence. The spins lie 9.2 Å or more apart and hardly couple, so they would be paramagnetic at all but the lowest temperatures.", "The ground state's band edges weren't searched for again with spin–orbit coupling, so its gap with that may be too wide."]}, "run_times": {"this_property": ["HSE06 single point with band energies, 2 runs (40 atoms, 4 k-points, spin-polarised): 2.4 min (bands at 3 k-points) and 5.2 min (bands at 8 k-points) on 32 vCPUs (AMD EPYC).", "PBEsol+U single point (40 atoms, 4 k-points, spin-polarised): 39 s on 4 vCPUs (Intel Xeon Platinum 8488C).", "HSE06 single point (40 atoms, 4 k-points, spin-polarised): 43 min on 32 vCPUs (AMD EPYC).", "Together these used 27 vCPU-hours."]}}